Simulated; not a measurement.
{"formula": "Na6SrCl8", "space_group": "Fm-3m", "property": "effective masses", "method": {"name": "r²SCAN+rVV10 without spin–orbit coupling or phonons, as the bare bands' conductivity masses, averaged over each edge's carriers at 300 K", "program": "The DFT code and BoltzTraP2 26.3.1", "known_error": "We have no test on bands as narrow as its holes', whose masses depend strongly on the functional, and whose real carriers often hop as small polarons, while in our tests the electrons' masses of 12 semiconductors were 8% off HSE06's."}, "notes": ["The distance to the next band is the least at one k-point, among the states within 0.1 eV of the edge.", "Spin–orbit coupling splits a degenerate valence top, and in our tests on nine cubic crystals made the holes' density-of-states mass 1.8 times lighter.", "The remaining notes are on the crystal's structure and ground state.", "The gap of a halide in r²SCAN+rVV10 is typically 25 to 35% too narrow, by our tests."], "structure": {"cell": {"a": 11.272}, "sites": [["Na", "24d", 0, 0.25, 0.25], ["Sr", "4a", 0, 0, 0], ["Cl", "8c", 0.25, 0.25, 0.25], ["Cl", "24e", 0.2511, 0, 0]], "relaxed_in": "r²SCAN+rVV10", "starting_structure": "a calculated one from the Alexandria database"}, "values": {"electron_mass_mₑ": 0.42, "electron_density_of_states_mass_mₑ": 0.41, "effective_density_of_conduction_states_at_300_K_per_cm3": 6.6e+18, "conduction_bottom_at": "Γ", "distance_to_the_next_conduction_band_eV": 1.17, "hole_mass_mₑ": 3.6, "hole_density_of_states_mass_mₑ": 8.9, "effective_density_of_valence_states_at_300_K_per_cm3": 6.7e+20, "valence_top_at": "Γ", "distance_to_the_next_valence_band_eV": 0.0}, "ground_state": {"method": "r²SCAN+rVV10", "program": "dft", "energy_above_hull_meV_per_atom": 44, "magnetic_order": "none"}, "notes_on_the_results": {"notes": ["Three bands meet at the valence top, to within 5 meV."]}, "run_times": {"this_property": ["r²SCAN+rVV10 single point with band energies (15 atoms, 3×3×3 k-mesh, bands at 16 k-points): 9 s on 4 vCPUs (Intel Xeon).", "r²SCAN+rVV10 single point with band energies, 4 runs (15 atoms, 3×3×3 k-mesh): from 8 s (bands at 74 k-points) to 14 s (bands at 320 k-points) on 16 vCPUs (Intel Xeon), summing to 45 s.", "BoltzTraP2, band interpolation and Boltzmann transport (15 atoms, 13 bands, 146 irreducible k-points): 6 s on 4 vCPUs (AMD EPYC).", "Together these used 13 vCPU-minutes."]}}